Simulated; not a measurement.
{"formula": "Sr2CdZrS5", "space_group": "Cmc2_1", "property": "refractive index and optical absorption", "method": {"name": "r²SCAN by independent particles, moved to HSE06's gap, without excitons, local fields, phonons or spin–orbit coupling", "program": "dft", "known_error": "In our tests on 54 crystals with direct gaps over 1.2 eV, it missed the refractive index measured below the gap by 3% on average, while Abbe numbers were about a quarter too high, and absorption near the edge was often only half the measured."}, "notes": ["The onsets share the error of HSE06's gap. In our tests on 150 semiconductors to which it gave 1 to 4 eV, HSE06 missed the measured gap by 0.3 eV on average, and was up to about 1 eV too narrow in ionic ones.", "The remaining notes are on the crystal's structure and ground state.", "The gap in r²SCAN is typically 20 to 30% too narrow, by our tests."], "caution": "Some of these results are doubtful; see the notes after them.", "structure": {"cell": {"a": 3.959, "b": 17.12, "c": 12.78}, "sites": [["Sr", "4a", 0, 0.099, 0], ["Sr", "4a", 0, 0.1312, 0.3699], ["Cd", "4a", 0, 0.4577, 0.2199], ["Zr", "4a", 0, 0.2187, 0.6539], ["S", "4a", 0, 0.0693, 0.6076], ["S", "4a", 0, 0.2741, 0.0158], ["S", "4a", 0, 0.2985, 0.2856], ["S", "4a", 0, 0.3642, 0.6737], ["S", "4a", 0, 0.4964, 0.8996]], "relaxed_in": "r²SCAN", "starting_structure": "a calculated one from the Alexandria database"}, "values": {"refractive_index_at_long_wavelengths": 2.46, "electronic_permittivity": 6.03, "refractive_index_at_589_nm": 2.7, "refractive_index_at_589_nm_by_polarisation": {"along a": 2.83, "along b": 2.69, "along c": 2.58}, "birefringence_at_long_wavelengths": 0.109, "birefringence_at_589_nm": 0.248, "abbe_number": null, "onset_of_direct_absorption_at_1_per_μm_eV": 2.28, "onset_above_band_gap_eV": 0.32, "onset_of_direct_absorption_at_10_per_μm_eV": 3.32, "direct_absorption_at_589_nm_per_μm": 0.63, "efficiency_of_an_ideal_solar_cell_0.5_μm_thick_by_direct_absorption_percent": 16.2}, "ground_state": {"method": "r²SCAN", "program": "dft", "energy_above_hull_meV_per_atom": 39, "magnetic_order": "none"}, "notes_on_the_results": {"notes": ["Every transition is moved up by 0.55 eV, which makes the least direct gap 2.02 eV, as in HSE06. The band gap in HSE06 is 1.96 eV, and without phonons nothing is absorbed between the two.", "The transition across r²SCAN's least direct gap, at Γ, is forbidden or nearly so: its Kane energy 2|p|²/m is under 0.01 eV. The first transition at that point whose mean Kane energy is 1 eV or more lies 1.62 eV higher.", "Some polarisation reaches 1 per μm at 2.08 eV, and at 2.50 eV all of them do, a spread of 0.42 eV. By axis, it is first reached at 2.08 eV along a, 2.50 eV along b and 2.37 eV along c. In between, the strongest absorption falls back to 1.8 per μm, at 2.24 eV.", "Up to 9 eV, the mean ε₂, smoothed by 0.1 eV, has peaks of 7.5 at 3.6 eV and 7.5 at 6.3 eV.", "Light of 589 nm lies above the direct gap, so the index there is the real part of a complex one, which we haven't tested and which can change fast with the wavelength. The mean index rises by 0.1258 from 656 to 486 nm, for an Abbe number of 13.5, which doesn't count, since the crystal absorbs at or near those wavelengths.", "Sunlight (AM1.5G) offers 15.4 mA/cm² above the band gap of 1.96 eV, of which a film 500 nm thick on a mirror, with no reflection at its front, absorbs 10.6 by direct transitions. With only the radiative loss of a perfect absorber with that gap, a film's efficiency would be 16.2%."]}, "run_times": {"this_property": ["HSE06 single point with band energies (18 atoms, 60 k-points, bands at 2 k-points): 48 s on 32 vCPUs (Intel Xeon).", "r²SCAN single point with independent-particle optics (18 atoms, 81 k-points, 192 bands, k·p interpolation between the k-points): 5.0 min on 4 vCPUs (Intel Xeon).", "r²SCAN single point with independent-particle optics (18 atoms, 81 k-points, 1 k-point for the optics, 57 empty bands): 90 s on 4 vCPUs (Intel Xeon).", "Together these used 52 vCPU-minutes."]}}